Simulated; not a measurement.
{"formula": "Li2LaGdF8", "space_group": "I-4", "property": "Mössbauer parameters", "of": {"nucleus": "155Gd"}, "method": {"name": "r²SCAN", "program": "dft", "known_error": "In our tests its isomer shifts missed 17 measured ones by 0.02 mm/s on average, of a range of 0.7."}, "notes": ["The parameters are for atoms at rest. Velocities are for the γ ray of 86.5 keV. The coupling is eQVzz, for the ground level's tabulated quadrupole moment Q of +1270 mb (Stone, IAEA, INDC(NDS)-0833, 2021).", "The isomer shift is against a source in SmPd₃, from the density at the nucleus by a straight line that is fitted to the measured shifts of 17 sites. Thirteen of those sites are in closely related silicides, and none is in an oxide. In our tests on three metals, Vzz was 0.4 to 1.6 times the measured one.", "Spin–orbit coupling is left out, which can move the gradients at and beside Gd. In our tests it moved some heavy elements' by next to nothing, and Bi's in Bi₂Se₃ by over half.", "The gradients are those of the magnetic state, whose order, uneven filling of the orbitals or slight distortion can give a site a gradient or an asymmetry that the structure's symmetry forbids.", "The remaining notes are on the crystal's structure and ground state.", "The gap of a halide in r²SCAN is typically 25 to 35% too narrow, by our tests.", "r²SCAN can choose the wrong magnetic order, or give one to a crystal that really has none."], "caution": "The crystal's structure or ground state is in some doubt; see the notes after the results.", "structure": {"cell": {"a": 5.263, "c": 11.291}, "sites": [["Li", "2a", 0, 0, 0], ["Li", "2c", 0, 0.5, 0.25], ["La", "2b", 0, 0, 0.5], ["Gd", "2d", 0, 0.5, 0.75], ["F", "8g", 0.1469, 0.2758, 0.9166], ["F", "8g", 0.1635, 0.7764, 0.3258]], "relaxed_in": "r²SCAN", "starting_structure": "a calculated one from the Alexandria database"}, "values": {"sites": {"Gd": {"isomer_shift_mm_per_s": 0.61, "quadrupole_coupling_mm_per_s": -2.57, "Vzz_1e21_V_per_m2": -5.84, "asymmetry": 0, "Vzz_axis": "along c"}}}, "ground_state": {"method": "r²SCAN", "program": "dft", "energy_above_hull_meV_per_atom": 25, "magnetic_order": "ferromagnetic", "kind_of_order_is_decided_in_this_method": false}, "notes_on_the_results": {"notes": ["No hyperfine field is given, since in our tests at Eu and Gd its contact part was 3 to 8 times the whole measured field.", "The remaining notes are on the crystal's structure and ground state.", "The magnetic order is undecided, since the lowest states are too close to rank with confidence."]}, "run_times": {"this_property": ["r²SCAN single point with electric field gradients (12 atoms, 256 k-points, spin-polarised): 1.9 min on 4 vCPUs (Intel Xeon)."]}}